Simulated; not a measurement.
{"formula": "Y4Ru3Pd", "space_group": "P4/mmm", "property": "Mössbauer parameters", "of": {"nucleus": "99Ru"}, "method": {"name": "r²SCAN", "program": "dft", "known_error": "In our tests its isomer shifts missed 11 measured ones by 0.06 mm/s on average, of a range of 1.9."}, "notes": ["The parameters are for atoms at rest. Velocities are for the γ ray of 89.4 keV. The coupling is eQVzz, for the excited level's tabulated quadrupole moment Q of +231 mb (Stone, IAEA, INDC(NDS)-0833, 2021). A site's number counts its element's sites in the structure's order.", "The isomer shift is against Ru metal, from the density at the nucleus by a straight line that is fitted to the measured shifts of 11 sites. Four of those are complex ions, which we calculated in salts of our own choice. We haven't compared this nucleus's calculated couplings with measured ones."], "caution": "Some of these results are doubtful; see the notes after them.", "structure": {"cell": {"a": 3.426, "c": 13.61}, "sites": [["Y", "2g", 0, 0, 0.1233], ["Y", "2g", 0, 0, 0.3682], ["Ru", "1c", 0.5, 0.5, 0], ["Ru", "2h", 0.5, 0.5, 0.2513], ["Pd", "1d", 0.5, 0.5, 0.5]], "relaxed_in": "r²SCAN", "starting_structure": "a guess, made by putting other elements into another crystal's structure, and relaxing or resizing it with learned potentials"}, "values": {"sites": {"Ru1": {"isomer_shift_mm_per_s": -0.22, "quadrupole_coupling_mm_per_s": -0.03}, "Ru2": {"isomer_shift_mm_per_s": -0.17, "quadrupole_coupling_mm_per_s": 0.16, "Vzz_1e21_V_per_m2": 2.01, "asymmetry": 0, "Vzz_axis": "along c"}}, "mean_isomer_shift_mm_per_s": -0.19}, "ground_state": {"method": "r²SCAN", "program": "dft", "energy_above_hull_meV_per_atom": 12, "magnetic_order": "none"}, "notes_on_the_results": {"notes": ["At Ru1, a coarser mesh of k-points changes the quadrupole coupling by 0.02 mm/s.", "So its gradient, in 10²¹ V/m², isn't given as a value: Vzz = −0.35 along c and η = 0.", "At Ru2, a coarser mesh of k-points changes the quadrupole coupling by 0.01 mm/s.", "By Löwdin's projections, Ru1's d orbitals hold 7.58 electrons, and dxy + dx²−y² − (dxz + dyz)/2 − dz² is −0.01, with z along the axis of Vzz; Ru2's d orbitals hold 7.56 electrons, and dxy + dx²−y² − (dxz + dyz)/2 − dz² is −0.02, with z along the axis of Vzz. These counts move charge from anions to cations, so they compare only between sites with like neighbours, and to about 0.03 electron. A positive imbalance makes Vzz more positive, but uneven p orbitals, which aren't counted, often outweigh it."]}, "run_times": {"this_property": ["r²SCAN single point with electric field gradients (8 atoms, 2,592 k-points): 7 s on 16 vCPUs (AMD EPYC).", "r²SCAN single point with electric field gradients (8 atoms, 1,176 k-points): 37 s on 4 vCPUs (Intel Xeon).", "r²SCAN single point (8 atoms, 600 k-points): 33 s on 4 vCPUs (Intel Xeon).", "Together these used 6.5 vCPU-minutes."]}}